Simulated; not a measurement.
{"formula": "BaFe2S3", "space_group": "Pm", "property": "surface energy and band edges", "of": {"face": "(1 0 -1)", "terminations": ["Ba, with S at 0.71 Å beneath it as cut", "Ba, with 3 S at 0.89 Å beneath it as cut"]}, "method": {"name": "r²SCAN on a slab", "program": "dft"}, "notes": ["Those differ slightly, which adds to the error of any difference between the runs, and can by itself fail a check.", "The cut breaks 17.3 Ba–S (3.31 to 3.46 Å) bonds per nm², for the two new faces together.", "The slab's two sides differ, so its energy and stress are their means, and any pair of numbers is in the order of the terminations.", "The slab is bare and stoichiometric. A learned potential (PET-OMat) chose its cut.", "The remaining notes are on the crystal's structure and ground state.", "The crystal's structure is within 0.1 Å of space group Amm2.", "r²SCAN can choose the wrong magnetic order, or give one to a crystal that really has none."], "caution": "Some of these results are doubtful; see the notes after them.", "values": {"mean_surface_energy_J_per_m2": null, "ionisation_energy_eV": null, "electron_affinity_eV": null}, "structure": {"cell": {"a": 7.314, "b": 5.238, "c": 7.32, "beta": 106}, "sites": [["Ba", "1a", 0, 0, 0], ["Ba", "1b", 0.3894, 0.5, 0.6129], ["Fe", "2c", 0.5454, 0.2394, 0.1621], ["Fe", "2c", 0.8427, 0.2397, 0.4551], ["S", "1a", 0.105, 0, 0.4717], ["S", "1a", 0.5231, 0, 0.8986], ["S", "1a", 0.5645, 0, 0.4422], ["S", "1b", 0.2905, 0.5, 0.1378], ["S", "1b", 0.8065, 0.5, 0.1934], ["S", "1b", 0.871, 0.5, 0.711]], "relaxed_in": "r²SCAN", "starting_structure": "a measured one from the Crystallography Open Database", "slab": {"atoms": 72, "thickness_A": 17.5, "surface_cell": {"a": 10.25, "b": 10.25, "gamma": 61.5}}}, "ground_state": {"method": "r²SCAN", "program": "dft", "energy_above_hull_meV_per_atom": 0, "magnetic_order": "antiferromagnetic"}, "notes_on_the_results": {"notes": ["As cut, the slab has an electric field inside, from a polar cut or from charge that passes between its sides, and it wasn't relaxed. Another termination of this face needn't have one. Such a field tilts a slab's levels, and makes its energy depend on its thickness. So its figures are unreliable, and none is given as a value.", "The remaining notes are on the crystal's structure and ground state.", "The crystal's relaxation began in space group Cmcm with 12 atoms in the primitive cell, and didn't keep that symmetry.", "Without a U, the gap in r²SCAN of a compound with moments on an open d shell can be several times too narrow."], "on_the_method": {"known_error": "None applies, since it gives no value."}}, "run_times": {"this_property": ["The learned potential PET-OMat, first guess at the structure, which DFT may not use (24 atoms): 13 s on 4 vCPUs (AMD EPYC).", "The learned potential PET-OMat, screening and relaxations of candidate slabs, 6 runs (at most 96 atoms): from 78 s (1 face) to 5.1 min (12 faces) on 16 vCPUs (AMD EPYC), summing to 15 min.", "r²SCAN single point, 25 runs (spin-polarised): from 18 s (24 atoms, 24 k-points) to 6.4 min (144 atoms, 6 k-points, cell with vacuum) on 16 vCPUs (AMD EPYC), summing to 56 min.", "r²SCAN single point, 2 runs (144 atoms, spin-polarised, cell with vacuum): 19 min (24 k-points) and 22 min (36 k-points) on 32 vCPUs (Intel Xeon).", "r²SCAN single point (144 atoms, 4 k-points, spin-polarised, cell with vacuum): 24 min on 32 vCPUs (AMD EPYC).", "r²SCAN relaxation in a fixed cell, 5 runs (spin-polarised, cell with vacuum): from 98 s (72 atoms, 4 k-points, 7 steps) to 13 min (144 atoms, 6 k-points, 6 steps) on 16 vCPUs (AMD EPYC), summing to 31 min.", "r²SCAN relaxation in a fixed cell (144 atoms, 9 k-points, spin-polarised, cell with vacuum, 6 steps): 6.8 min on 32 vCPUs (AMD EPYC).", "r²SCAN single point with band energies, 3 runs (spin-polarised, cell with vacuum): from 12 min (120 atoms, 9 k-points, bands at 10 k-points) to 18 min (144 atoms, 6 k-points, bands at 12 k-points) on 16 vCPUs (AMD EPYC), summing to 49 min.", "r²SCAN single point with band energies (24 atoms, 12 k-points, bands at 1 k-point, spin-polarised): 38 s on 4 vCPUs (AMD EPYC).", "HSE06 single point with band energies (24 atoms, 12 k-points, bands at 9 k-points, spin-polarised): 3.6 min on 16 vCPUs (AMD EPYC).", "HSE06 single point, out of memory, 3 runs (4 k-points, spin-polarised, cell with vacuum): from 15 s (72 atoms) to 26 s (96 atoms) on 16 vCPUs (AMD EPYC), summing to 64 s.", "Together these used 80 vCPU-hours.", "These runs were for 6 cuts of its faces together."]}}